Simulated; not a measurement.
{"formula": "KNaAg2I4", "space_group": "I222", "property": "relaxed structure and formation energy", "method": {"name": "r²SCAN+rVV10", "program": "our DFT code"}, "notes": ["A learned potential took the relaxation's first steps, and DFT finished it. No distortion of lower symmetry was looked for, except any that an order of spins or orbitals brings, so the crystal may be unstable against one.", "The values with spin–orbit coupling rest on a further run, with no atom moved. All the others leave it out. In our tests on six compounds, our DFT code and VASP differed by 0.01 eV per atom on average in the coupling's effect on the formation energy.", "The hull is built from a list of measured and predicted phases of these elements, in the same method. Most of those were relaxed by a learned potential and then loosely by DFT, which in a few left the potential's cell as it was.", "In our tests the cohesive energies of 22 transition metals missed by 0.4 eV per atom on average, and a compound carries its elements' errors in proportion.", "The formation energy is relative to bcc K, bcc Na, fcc Ag and solid I₂.", "Our list of phases has no other structure of this formula, so none was compared.", "r²SCAN+rVV10 puts Cu's and Ag's filled d levels too high, so such a compound's gap is typically 1 to 2 eV too narrow, and can close."], "values": {"formation_energy_eV_per_atom": -0.86, "energy_above_hull_meV_per_atom": 66, "cohesive_energy_eV_per_atom": 2.64, "band_gap_eV": 1.95, "gap_is_direct": false, "least_direct_gap_eV": 2.78, "density_g_per_cm3": 4.51, "volume_Å3_per_atom": 36.18, "magnetic_order": "none", "formation_energy_with_spin_orbit_eV_per_atom": -0.847, "band_gap_with_spin_orbit_eV": 1.9, "least_direct_gap_with_spin_orbit_eV": 2.73, "dimensions_of_bonding": 3, "is_polar": false, "nearest_neighbours_Å": {"Ag–I": 2.69, "Na–I": 3.04, "K–I": 3.57}, "neighbours": {"K": "8 I (4 at 3.57 and 4 at 3.79 Å)", "Na": "4 I at 3.04 Å [NaI₄ tetrahedron, angles 102 to 117°]", "Ag": "4 I (2 at 2.69 and 2 at 3.38 Å) and 1 Ag at 2.89 Å [AgI₄, all to one side, with angles of 87, 91, 134 and 173°]", "I": "2 Ag at 2.69 and 3.38 Å, 1 Na at 3.04 Å and 2 K at 3.57 and 3.79 Å"}, "lowest_mixture_of_other_formulas": [{"formula": "AgI", "space_group": "P6_3mc", "share_of_atoms": 0.375, "formation_energy_eV_per_atom": -0.269, "structure_is_from": "the Materials Project"}, {"formula": "K2AgI3", "space_group": "Pnma", "share_of_atoms": 0.375, "formation_energy_eV_per_atom": -1.221, "structure_is_from": "the Materials Project"}, {"formula": "NaI", "space_group": "Fm-3m", "share_of_atoms": 0.25, "formation_energy_eV_per_atom": -1.472, "structure_is_from": "the Materials Project"}], "energy_above_that_mixture_meV_per_atom": 66}, "structure": {"cell": {"a": 7.93, "b": 8.361, "c": 8.729}, "sites": [["K", "2a", 0, 0, 0], ["Na", "2c", 0, 0, 0.5], ["Ag", "4j", 0, 0.5, 0.1653], ["I", "8k", 0.2421, 0.2076, 0.3169]], "relaxed_in": "r²SCAN+rVV10", "before_relaxation": {"source": "a calculated one from the Alexandria database", "space_group": "I222", "cell": {"a": 8.024, "b": 8.629, "c": 9.26}, "sites": [["K", "2a", 0, 0, 0], ["Na", "2c", 0, 0, 0.5], ["Ag", "4j", 0, 0.5, 0.1614], ["I", "8k", 0.2447, 0.2004, 0.3201]]}}, "notes_on_the_results": {"notes": ["Through its 4 I, Na shares corners with 8 Ag. Through its 4 I, Ag shares corners with 4 Na and 4 Ag (Ag–I–Ag 157°). That count leaves out K.", "No moments survive from a start with parallel spins.", "The band gap is indirect, from the zone-boundary point k = (0, 0, 1) to Γ. The least direct gap lies at a point near k = (0, 0, 0.56). Here k is in the reciprocal axes of the conventional cell."], "on_the_method": {"known_error": "On compounds with a large volume per atom in our tests, it missed measured formation enthalpies by 0.06 eV per atom and volumes by 1.7% on average. Its competing phases and elements may have used any of our builds. Put on one zero, their energies agreed within 0.13 meV per atom in nine of ten, but about one magnetic run in fifty ended in another state."}}, "run_times": {"relaxation_and_ground_state": ["The learned potential PET-MAD, first guess at the structure, which DFT may not use (8 atoms): 12 s on 4 vCPUs (AMD EPYC).", "Our DFT code, r²SCAN+rVV10 single point, 2 runs (8 atoms, 3×3×3 k-mesh): 16 s and 23 s (spin-polarised) on 4 vCPUs (Intel Xeon).", "Our DFT code, r²SCAN+rVV10 relaxation (8 atoms, 3×3×3 k-mesh, 7 steps): 25 s on 4 vCPUs (Intel Xeon).", "Our DFT code, r²SCAN+rVV10 relaxation (8 atoms, 5×5×5 k-mesh, 2 steps): 17 s on 16 vCPUs (Intel Xeon).", "Our DFT code, r²SCAN+rVV10 single point with band energies, 2 runs (8 atoms, 32 k-points): 26 s (bands at 15 k-points) and 39 s (bands at 55 k-points) on 4 vCPUs (Intel Xeon).", "Our DFT code, r²SCAN+rVV10+SOC single point with band energies (8 atoms, 3×3×3 k-mesh, bands at 11 k-points): 14 s on 16 vCPUs (Intel Xeon).", "Together these used 18 vCPU-minutes."]}}